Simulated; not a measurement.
{"formula": "Cu2Ag2Au5", "space_group": "C2/m", "property": "plasma frequency and Fermi velocity", "method": {"name": "r²SCAN", "program": "The DFT code and BoltzTraP2 26.3.1", "known_error": "In our tests on 28 metals, its plasma frequencies missed the measured ones by 13% in the median and were mostly too high, most of all in the magnets Fe and FeSn, at 1.7 and 2.6 times the measured."}, "notes": ["BoltzTraP2 interpolated the bands from 3220 irreducible k-points. The sums over the Fermi surface are at 300 K, without spin–orbit coupling. The plasma frequency is Drude's, unscreened. All electrons are taken to have one mean free path λ, which isn't calculated. Correlations that make electrons heavier are left out."], "structure": {"cell": {"a": 4.839, "b": 8.626, "c": 7.163, "beta": 101.94}, "sites": [["Cu", "4i", 0.2278, 0, 0.6645], ["Ag", "4g", 0, 0.3364, 0], ["Au", "2a", 0, 0, 0], ["Au", "8j", 0.2376, 0.3378, 0.663]], "relaxed_in": "r²SCAN", "starting_structure": "a calculated one from the Alexandria database"}, "values": {"plasma_frequency_eV": 7.37, "rms_fermi_velocity_1e5_m_per_s": 11.1, "resistivity_times_mean_free_path_1e-16_ohm_m2": 10.5, "lowest_plasma_frequency_eV": 6.85, "highest_plasma_frequency_eV": 7.71, "resistivity_times_mean_free_path_along_best_axis_1e-16_ohm_m2": 9.62, "resistivity_times_mean_free_path_along_worst_axis_1e-16_ohm_m2": 12.1}, "ground_state": {"method": "r²SCAN", "program": "dft", "energy_above_hull_meV_per_atom": 50, "magnetic_order": "none"}, "notes_on_the_results": {"notes": ["The plasma frequency is 7.71 eV at 4° from the normal to the bc plane, 7.51 along b and 6.85 at 4° from c, with a root mean square of 7.37. On their own k-mesh, these sums have 0.27 states per eV and atom at the Fermi level.", "The resistivity times λ is 9.62 × 10⁻¹⁶ Ω m² at 4° from the normal to the bc plane, 9.97 along b and 12.1 at 4° from c, with a harmonic mean of 10.5."]}, "run_times": {"this_property": ["r²SCAN single point with band energies, 11 runs (9 atoms, 320 k-points): from 8 s (bands at 160 k-points) to 39 s (bands at 805 k-points) on 16 vCPUs, summing to 3.9 min.", "BoltzTraP2, band interpolation and Boltzmann transport, 3 runs (9 atoms, 6 bands): from 14 s (160 irreducible k-points) to 18 s (1,150 irreducible k-points) on 4 vCPUs (AMD EPYC), summing to 49 s.", "BoltzTraP2, band interpolation and Boltzmann transport (9 atoms, 6 bands, 3,220 irreducible k-points): 47 s on 32 vCPUs (Intel Xeon).", "Together these used 91 vCPU-minutes."]}}